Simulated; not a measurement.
{"formula": "K3NiO2", "space_group": "P4_2/mnm", "property": "magnetic ordering temperature, exchange couplings and magnons", "method": {"name": "r²SCAN fit to collinear orders' energies, with a classical Monte Carlo", "program": "The DFT code and UppASD 6.0.2", "known_error": "On insulators in our tests, it came within a quarter of the measured ordering temperature for 8 of 17, and was mostly too high."}, "notes": ["These values belong to the calculated collinear order, which may well not be the real one, and another order would have others.", "The couplings are from the energies of collinear orders, with the relaxed crystal held. 14 runs were made, in cells of up to 24 atoms. The k-meshes have 48 to 125 points.", "The Curie–Weiss temperature is much rougher than an ordering temperature, and can have the wrong sign where couplings compete.", "A coupling's neighbours are the number of such pairs that an atom of its first site has, on average.", "With the same couplings, quantum spins S would have mean-field and Curie–Weiss temperatures (S + 1)/S times as large as these classical ones.", "For Cr, Mn, Fe and Ni, r²SCAN's couplings are about 1.2 to 2.2 times too strong (judging by Alaei et al., arXiv:2504.15764). Classical spins order too low, which partly hides that in the temperature.", "The remaining notes are on the crystal's structure and ground state.", "r²SCAN can choose the wrong magnetic order, or give one to a crystal that really has none."], "caution": "Some of these results are doubtful; see the notes after them.", "structure": {"cell": {"a": 6.048, "c": 6.901}, "sites": [["K", "2a", 0, 0, 0], ["K", "4d", 0, 0.5, 0.25], ["Ni", "2b", 0, 0, 0.5], ["O", "4f", 0.2951, 0.2951, 0]], "relaxed_in": "r²SCAN", "starting_structure": "a calculated one from the Materials Project"}, "values": {"curie_temperature_K": null, "mean_field_temperature_K": 2.0, "curie_weiss_temperature_K": 2.0, "model_keeps_the_order": null, "magnon_bandwidth_meV": null, "mean_spins_with_what_they_induce_μB": {"Ni": 1.0}, "chief_couplings": [{"pair": "Ni–Ni", "distance_Å": 5.49, "neighbours": 8, "J_meV": 0.12}, {"pair": "Ni–Ni", "distance_Å": 6.05, "neighbours": 4, "J_meV": -0.08}, {"pair": "Ni–Ni", "distance_Å": 6.9, "neighbours": 2, "J_meV": -0.02}, {"pair": "Ni–Ni", "distance_Å": 8.55, "neighbours": 2, "J_meV": -0.06}]}, "ground_state": {"method": "r²SCAN", "program": "dft", "energy_above_hull_meV_per_atom": 0, "magnetic_order": "ferromagnetic", "kind_of_order_is_decided_in_this_method": false}, "notes_on_the_results": {"notes": ["They are fitted to E = −Σ J e·e over pairs of unit vectors, so a positive J favours parallel spins. There are 5 couplings, out to 9.2 Å, which take in those of longer bonds. Of the couplings, 1 is too small to tell from none, and taken as none. The fit has no separate term for one bond within that reach. The fit misses the energies by 0.00 meV per spin, where those energies span 0.99 meV per spin.", "All of one atom's couplings add up to: Ni +0.52 meV.", "Cooled in UppASD, the model ends in a spiral with a period of about 38 Å, under 0.01 meV per spin below this order. That gain is 0.9% of the cooled state's energy. In that state the Ni–Ni pairs at 5.49 Å that are parallel in this order have a mean cosine of +0.88, and the Ni–Ni pairs at 6.05 Å that are parallel in this order have a mean cosine of +0.76. The gain is under twice what the fit misses its own energies by, so it doesn't show which state is really lower.", "In a classical Monte Carlo (UppASD) the cooled state orders at 0.75 K, against 2.0 K in mean field. Since that state isn't the collinear order that was calculated, only the mean-field figure, which is nearly the same for both, is given as a value.", "The remaining notes are on the crystal's structure and ground state.", "The magnetic order is undecided, since the lowest states are too close to rank with confidence.", "The gap depends on the order: in r²SCAN and on the same k-points, another state, with opposed spins and no net moment, has a gap that is 0.09 eV wider.", "Without a U, the gap in r²SCAN of a compound with moments on an open d shell can be several times too narrow."]}, "run_times": {"this_property": ["r²SCAN single point, 12 runs (24 atoms, spin-polarised): from 12 s (48 k-points) to 23 s (75 k-points) on 16 vCPUs (AMD EPYC), summing to 3.3 min.", "r²SCAN single point, 2 runs (12 atoms, 5×5×5 k-mesh, spin-polarised): 19 to 31 s each on 4 vCPUs (AMD EPYC).", "UppASD, classical Heisenberg Monte Carlo temperature scan with the model's ground state (2 spins and 16 couplings per cell, supercells of some thousands of spins): 25 s on 16 vCPUs (Intel Xeon).", "Together these used 63 vCPU-minutes."]}}